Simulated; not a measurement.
{"formula": "MnPdAu", "space_group": "Cm", "property": "plasma frequency and Fermi velocity", "method": {"name": "r²SCAN", "program": "The DFT code and BoltzTraP2 26.3.1", "known_error": "In our tests on 28 metals, its plasma frequencies missed the measured ones by 13% in the median and were mostly too high, most of all in the magnets Fe and FeSn, at 1.7 and 2.6 times the measured."}, "notes": ["BoltzTraP2 interpolated the bands from 580 irreducible k-points. The sums over the Fermi surface are at 300 K, without spin–orbit coupling. The plasma frequency is Drude's, unscreened. All electrons are taken to have one mean free path λ, which isn't calculated. Correlations that make electrons heavier are left out.", "These are the figures of the magnetic order that is given, and can change much with that order.", "The remaining notes are on the crystal's structure and ground state.", "r²SCAN can give a metal moments that are too large, or that the real one lacks, and can choose the wrong order.", "r²SCAN's large moments on Mn made several metals' volumes over 5% too large in our tests."], "caution": "The crystal's structure or ground state is in some doubt; see the notes after the results.", "values": {"plasma_frequency_eV": 4.74, "rms_fermi_velocity_1e5_m_per_s": 6.73, "resistivity_times_mean_free_path_1e-16_ohm_m2": 15.4, "lowest_plasma_frequency_eV": 3.5, "highest_plasma_frequency_eV": 5.85, "resistivity_times_mean_free_path_along_best_axis_1e-16_ohm_m2": 10.1, "resistivity_times_mean_free_path_along_worst_axis_1e-16_ohm_m2": 30.7}, "structure": {"cell": {"a": 9.162, "b": 3.708, "c": 2.917, "beta": 107.52}, "sites": [["Mn", "2a", 0, 0, 0], ["Pd", "2a", 0.3473, 0, 0.3452], ["Au", "2a", 0.6684, 0, 0.6693]], "relaxed_in": "r²SCAN", "starting_structure": "a calculated one from the Alexandria database"}, "ground_state": {"method": "r²SCAN", "program": "dft", "energy_above_hull_meV_per_atom": 28, "magnetic_order": "antiferromagnetic"}, "notes_on_the_results": {"notes": ["The plasma frequency is 5.85 eV at 19° from the normal to the bc plane, 4.58 along b and 3.50 at 19° from c, with a root mean square of 4.74. On their own k-mesh, these sums have 0.30 states per eV and atom at the Fermi level.", "The resistivity times λ is 10.1 × 10⁻¹⁶ Ω m² at 20° from [101], 15.8 along b and 30.7 at 21° from c, with a harmonic mean of 15.4.", "The remaining notes are on the crystal's structure and ground state.", "The crystal's relaxation began in space group I4mm with 3 atoms in the primitive cell, and didn't keep that symmetry.", "The pattern of the opposed spins is in doubt, since the order that was lowest in rougher runs seems to lack a change of structure by which the ground state gained.", "Against the structure on which the magnetic orders were first compared, the lowest one's relaxation strains the crystal by up to 13.5%."]}, "run_times": {"this_property": ["r²SCAN single point with band energies, 3 runs (6 atoms, 972 k-points, spin-polarised): from 28 s (bands at 216 k-points) to 39 s (bands at 580 k-points) on 16 vCPUs (AMD EPYC), summing to 99 s.", "BoltzTraP2, band interpolation and Boltzmann transport, 2 runs (6 atoms, 8 bands): 16 s (216 irreducible k-points) and 16 s (580 irreducible k-points) on 4 vCPUs (AMD EPYC).", "Together these used 29 vCPU-minutes."]}}